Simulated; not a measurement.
{"formula": "GaAlN2", "space_group": "I-42d", "property": "lattice thermal conductivity", "of": {"temperature_K": 300}, "method": {"name": "the phonons' Boltzmann equation with three-phonon, four-phonon and isotope scattering, and wave-like tunnelling between branches, on forces from r²SCAN", "program": "The DFT code, phono3py 4.13 and FourPhonon 1.3, with our own scripts for the force constants", "known_error": "In our test of r²SCAN near 300 K on 44 crystals that are bonded in three dimensions, it lay typically 13% above single crystals' measured values and 50% above polycrystals', and one in ten was off by a factor of 2."}, "notes": ["Ga and Al are ordered here on sites with like surroundings, over which a real sample may mix them at random. The conductivity is the ordered model's. Scattering by disorder is left out, so the disordered alloy's may be several times lower, above all where it mixes unlike masses.", "The conductivity is a mean over directions, for the perfect lattice as it is at 0 K, whether or not that survives to this temperature.", "The force constants were fitted to the forces in 140 randomly displaced supercells, with Born charges found by perturbation theory with r²SCAN.", "The strongest bonds set the cubic forces' share, which says little of a loosely held atom.", "The carriers' medians are weighted by the heat that each mode carries, and that of the free path needn't be the product of the other two. These medians follow whichever modes still carry the heat, so more scattering can raise them.", "Branches are counted from the lowest at each wavevector.", "The phonons' mesh has 1,210 wavevectors, and a listed mode's share of the heat is that of all its equivalent wavevectors together. The modes nearest Γ also stand for the longer waves that the mesh misses, so their shares, and those of the lowest frequencies, depend on the mesh.", "The grains' walls are taken to scatter every phonon. The values by axis within one grain have the bulk crystal's tunnelling.", "Wavevectors q are in the reciprocal axes of the conventional cell.", "The remaining notes are on the crystal's structure and ground state.", "The gap in r²SCAN is typically 20 to 30% too narrow, by our tests."], "caution": "The crystal's structure or ground state is in some doubt; see the notes after the results.", "values": {"conductivity_W_per_m_K": 100, "conductivity_by_axis_W_per_m_K": {"a": 98, "b": 98, "c": 100}, "isotopically_pure_conductivity_W_per_m_K": 110, "conductivity_in_100_nm_grains_W_per_m_K": 27, "conductivity_by_axis_within_one_100_nm_grain_W_per_m_K": {"a": 27, "b": 27, "c": 28}, "frequency_below_which_heat_is_carried_in_100_nm_grains_cm-1": {"50%": 149, "90%": 329}, "percent_of_heat_by_the_lowest_three_branches_in_100_nm_grains": 71, "lattice_thermal_diffusivity_mm2_per_s": 41, "isochoric_heat_capacity_MJ_per_m3_K": 2.47, "heat_carriers": {"median_free_path_nm": 420, "median_speed_km_per_s": 5.3, "median_lifetime_ps": 76, "percent_of_heat_capacity_that_carries_half_the_heat": 0.99}, "frequency_below_which_heat_is_carried_cm-1": {"50%": 99, "90%": 184}, "percent_of_heat_by_frequency_cm-1": {"0 to 50": 12, "50 to 100": 38, "100 to 150": 30, "150 to 200": 11, "200 to 250": 3, "250 to 300": 1, "over 300": 5}, "percent_of_heat_by_branch": {"1": 36, "2": 29, "3": 26, "4": 1, "5": 2, "6": 1, "7 to 24": 6}, "modes_that_carry_the_most_heat": [{"branch": 3, "at": "q = (1/11, 0, 0)", "equivalent_wavevectors": 4, "frequency_cm-1": 54, "speed_km_per_s": 7.8, "lifetime_ps": 300, "percent_of_heat": 5.1}, {"branch": 3, "at": "q = (1/11, 0, 1/5)", "equivalent_wavevectors": 8, "frequency_cm-1": 91, "speed_km_per_s": 8.5, "lifetime_ps": 120, "percent_of_heat": 4.2}, {"branch": 1, "at": "q = (1/11, 0, 0)", "equivalent_wavevectors": 4, "frequency_cm-1": 38, "speed_km_per_s": 5.6, "lifetime_ps": 440, "percent_of_heat": 3.8}, {"branch": 3, "at": "q = (1/11, 1/11, 0)", "equivalent_wavevectors": 4, "frequency_cm-1": 86, "speed_km_per_s": 8.6, "lifetime_ps": 150, "percent_of_heat": 2.6}, {"branch": 2, "at": "q = (1/11, 0, 0)", "equivalent_wavevectors": 4, "frequency_cm-1": 41, "speed_km_per_s": 5.9, "lifetime_ps": 270, "percent_of_heat": 2.6}, {"branch": 3, "at": "q = (0, 0, 1/5)", "equivalent_wavevectors": 2, "frequency_cm-1": 59, "speed_km_per_s": 7.7, "lifetime_ps": 250, "percent_of_heat": 2.4}, {"branch": 2, "at": "q = (1/11, 1/11, 1/5)", "equivalent_wavevectors": 8, "frequency_cm-1": 55, "speed_km_per_s": 4.8, "lifetime_ps": 200, "percent_of_heat": 2.0}, {"branch": 1, "at": "q = (0, 0, 1/5)", "equivalent_wavevectors": 2, "frequency_cm-1": 45, "speed_km_per_s": 5.8, "lifetime_ps": 360, "percent_of_heat": 1.9}], "heat_capacity_weighted_anharmonic_linewidth_percent_of_frequency": 0.31, "cubic_forces_at_classical_thermal_displacements_percent_of_harmonic": 13, "four_phonon_percent_of_heat_carrying_phonons_scattering": 2, "tunnelling_percent_of_conductivity": 0}, "structure": {"cell": {"a": 4.432, "c": 8.871}, "sites": [["Ga", "4a", 0, 0, 0], ["Al", "4b", 0, 0, 0.5], ["N", "8d", 0.2626, 0.25, 0.125]], "relaxed_in": "r²SCAN", "starting_structure": "a calculated one from the Alexandria database"}, "ground_state": {"method": "r²SCAN", "program": "dft", "energy_above_hull_meV_per_atom": 14, "magnetic_order": "none"}, "notes_on_the_results": {"notes": ["The conductivity would be 2% higher without four-phonon scattering, and unchanged in the relaxation-time approximation.", "Our own correction for the longest sound waves, which phono3py's mesh samples poorly, gives 14% of the conductivity.", "By the fitted force constants, the lowest optical mode at Γ is 222 cm⁻¹, moving the atoms mostly perpendicular to c, with 89% of its kinetic energy on Ga; and the lowest mode of the waves that double the cell, at q = (1/2, 0, 1/2), is 153 cm⁻¹, with 87% of its kinetic energy on Ga and 11% on N.", "A separate calculation of its harmonic spectrum, by frozen waves, found no imaginary mode at its own wavevectors.", "The remaining notes are on the crystal's structure and ground state.", "Another structure of this formula, one from the Materials Project in space group P3m1, lies 6 meV per atom below the crystal."]}, "run_times": {"this_property": ["Drawing of randomly displaced supercells: 1 s on 4 vCPUs (Intel Xeon).", "r²SCAN single point, 144 runs: from 6 s (32 atoms, 2×2×2 k-mesh) to 24 s (40 atoms, 16 k-points) on 4 vCPUs (AMD EPYC), summing to 24 min.", "r²SCAN DFPT permittivity and Born charges with their ground state (8 atoms, 5×5×5 k-mesh, further k-points of its own for the field's response): 15 s on 4 vCPUs (AMD EPYC).", "phono3py and FourPhonon, phonon Boltzmann transport with three-phonon scattering and randomly sampled four-phonon processes, after a fit of force constants to given forces (8 atoms, 1,210 three-phonon q-points): 3.0 min on 16 vCPUs (AMD EPYC).", "Together these used 2.4 vCPU-hours."]}}